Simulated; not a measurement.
{"formula": "In2O3", "space_group": "Pbcn", "property": "point defect", "of": {"defect": "interstitial Li"}, "method": {"name": "HSE06 supercell at one k-point, with the atoms held where r²SCAN left them after a search in PBEsol, and corrected for its size", "program": "VASP 6.6.1, with our DFT code for the band gap and the permittivities, and pydefect 0.10.1 for the correction", "known_error": "This sort of defect wasn't checked systematically, but donors' levels deeper than 0.1 eV were 0.3 eV from measured ones on average, and anion vacancies' 0.5 eV."}, "notes": ["Charges from +1 to −1 were calculated, in a supercell of 80 atoms whose images lie 11.0 Å apart. There, at one mean-value k-point, away from Γ, VASP relaxed eight defect structures with PBEsol, and then, with r²SCAN, the best at each charge that the defect held. A relaxation stops, often at its first step in the second functional, once it is predicted to gain under 4 meV more in the first or 8 meV in the second, and that gain is counted. One that runs out of steps may have up to 50 meV left. The size correction (after Kumagai and Oba) uses a static permittivity of 12.1 to 15.0 by axis.", "Only its likeliest places were calculated, so a lower one may have been missed. Only the nearest neighbours are listed, so longer bonds may be left out.", "The remaining notes are on the crystal's structure and ground state.", "The gap of an oxide of Zn, Cd, In or tetravalent Sn in r²SCAN is often half the real one."], "caution": "Some of these results are doubtful; see the notes after them.", "values": {"host_band_gap_eV": 2.48, "stable_charges": [1, 0], "transition_levels": [{"charges": "+1/0", "above_valence_band_eV": 2.46, "below_conduction_band_eV": 0.01, "kind": "shallow donor"}]}, "structure": {"cell": {"a": 7.974, "b": 5.516, "c": 5.611}, "sites": [["In", "8d", 0.1146, 0.2475, 0.0288], ["O", "4c", 0, 0.9573, 0.25], ["O", "8d", 0.1508, 0.3903, 0.3955]], "relaxed_in": "r²SCAN", "starting_structure": "a calculated one from the Materials Project"}, "ground_state": {"method": "r²SCAN", "program": "our DFT code", "energy_above_hull_meV_per_atom": 39, "magnetic_order": "none"}, "notes_on_the_results": {"notes": ["VASP then ran HSE06 on two of the defect's structures and on the perfect cell, with the atoms held. Those are the states that were stable in r²SCAN or might become so, and the hybrid hasn't tested any other charge. The valence-band top is the perfect cell's highest level, moved by r²SCAN's step from its k-point to the true top, and the gap of 2.5 eV is HSE06's by our DFT code.", "As the Fermi level rises through the gap, the defect's charge goes from +1 to 0. (+1/0) is shallow: no deeper state of its electron was found, and a hydrogen-like model with a calculated band mass of 0.18 free-electron masses binds it by roughly 0.014 eV. No negative state was found to be stable in the gap.", "Counting from the valence-band top, the study from r²SCAN's energies, in the same gap, has (+1/0) shallow, about 0.014 eV from the conduction-band bottom by a hydrogen-like model.", "At a charge of +1, it has 4 O at 1.83 to 1.93 Å.", "In HSE06 some of the charge is in a band at a charge of 0, so that state is left out.", "These further numbers aren't settled. A state at a charge of 0 isn't counted, since some of the charge is in a band. If it is counted, then by HSE06's own states, at +1 and 0, (+1/0) lies 0.76 eV inside the conduction band. The energy of so spread an electron depends on the cell. At its one k-point, the perfect crystal's lowest empty level lies 1.04 eV above the conduction-band bottom, and the electron gains up to 0.13 eV by exchange with itself.", "A shallow level's depth isn't the hybrid's own, since the model takes its mass and permittivity from the study in r²SCAN. HSE06 often makes so wide a gap too narrow, by a few tenths of an eV or, in the widest, by over 2 eV, so levels may lie further from one edge or both than is given, and one just inside the true gap may be missed.", "The remaining notes are on the crystal's structure and ground state.", "The crystal lies 39 meV per atom above another structure of this formula, a measured one (COD 2310009) in space group Ia-3."]}, "run_times": {"this_property": ["Our DFT code, r²SCAN single point (20 atoms, 36 k-points): 10 s on 4 vCPUs (AMD EPYC).", "Our DFT code, HSE06 single point with band energies (20 atoms, 32 k-points, bands at 2 k-points): 2.6 min on 16 vCPUs (Intel Xeon).", "Our DFT code, r²SCAN single point with band energies (20 atoms, 90 k-points, bands at 4 k-points): 10 s on 4 vCPUs (AMD EPYC).", "Our DFT code, r²SCAN DFPT Γ-point phonons, permittivity and Born charges with their ground state (20 atoms, 72 k-points, further k-points of its own for the field's response): 2.3 min on 16 vCPUs (AMD EPYC).", "pydefect, finite-size charge corrections, 9 runs: 2 to 3 s each on 4 vCPUs, summing to 19 s.", "Its runs, timed or not, include those on the perfect crystal, and the semilocal search for the defect's structures."]}}